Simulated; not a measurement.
{"formula": "TiRh3Ge2", "space_group": "P6_3/mmc", "property": "relaxed structure and formation energy", "method": {"name": "r²SCAN", "program": "dft", "known_error": "On alloys and other crystals with few anions or none in our tests, it missed measured formation enthalpies by 0.05 eV per atom and volumes by 1.5% on average. Its competing phases and elements may have used any of our builds. Put on one zero, their energies agreed within 0.13 meV per atom in nine of ten, but about one magnetic run in fifty ended in another state."}, "notes": ["A learned potential took the relaxation's first steps, and DFT finished it. No distortion of lower symmetry was looked for, except any that an order of spins or orbitals brings, so the crystal may be unstable against one.", "The hull is built from a list of measured and predicted phases of these elements, in the same method. Most of those were relaxed by a learned potential and then loosely by DFT, which in a few left the potential's cell as it was.", "In our tests the cohesive energies of 22 transition metals missed by 0.4 eV per atom on average, and a compound carries its elements' errors in proportion.", "The states at the Fermi level are averaged over about 0.1 eV.", "A label such as Rh1 counts that element's sites, in the structure's order.", "The formation energy is relative to ω-Ti (lower in r²SCAN than its usual form), fcc Rh and diamond Ge.", "Our list of phases has no other structure of this formula, so none was compared."], "structure": {"cell": {"a": 4.192, "c": 11.406}, "sites": [["Ti", "2b", 0, 0, 0.25], ["Rh", "2a", 0, 0, 0], ["Rh", "4f", "1/3", "2/3", 0.1295], ["Ge", "4f", "1/3", "2/3", 0.5979]], "relaxed_in": "r²SCAN", "before_relaxation": {"source": "a calculated one from the Alexandria database", "space_group": "P6_3/mmc", "cell": {"a": 4.232, "c": 11.459}, "sites": [["Ti", "2b", 0, 0, 0.25], ["Rh", "2a", 0, 0, 0], ["Rh", "4f", "1/3", "2/3", 0.13], ["Ge", "4f", "1/3", "2/3", 0.6002]]}}, "values": {"formation_energy_eV_per_atom": -0.688, "energy_above_hull_meV_per_atom": 52, "cohesive_energy_eV_per_atom": 5.48, "band_gap_eV": 0.0, "states_at_fermi_level_per_eV_per_atom": 0.38, "unenhanced_sommerfeld_coefficient_mJ_per_K2_per_mol_of_atoms": 0.9, "density_g_per_cm3": 9.6, "volume_Å3_per_atom": 14.47, "magnetic_order": "none", "dimensions_of_bonding": 3, "is_polar": false, "nearest_neighbours_Å": {"Rh–Ge": 2.45, "Ti–Rh": 2.78}, "neighbours": {"Ti": "8 Rh (6 at 2.78 and 2 at 2.85 Å) and 6 Ge at 2.98 Å", "Rh1": "6 Ge at 2.67 Å, 6 Rh at 2.84 Å and 2 Ti at 2.85 Å", "Rh2": "4 Ge (3 at 2.45 and 1 at 2.59 Å), 4 Rh (1 at 2.75 and 3 at 2.84 Å) and 3 Ti at 2.78 Å", "Ge": "7 Rh (3 at 2.45, 1 at 2.59 and 3 at 2.67 Å) and 3 Ti at 2.98 Å"}, "shortest_distances_of_other_pairs_Å": {"Ge–Ge": 3.29}, "lowest_mixture_of_other_formulas": [{"formula": "Rh2TiGe", "space_group": "I4/mmm", "share_of_atoms": 0.667, "formation_energy_eV_per_atom": -0.831, "structure_is_from": "OQMD"}, {"formula": "RhGe", "space_group": "Pnma", "share_of_atoms": 0.333, "formation_energy_eV_per_atom": -0.558, "structure_is_from": "the Materials Project"}], "energy_above_that_mixture_meV_per_atom": 52}, "notes_on_the_results": {"notes": ["No lower state came from starting with parallel or opposed spins."]}, "run_times": {"relaxation_and_ground_state": ["The learned potential PET-MAD, first guess at the structure, which DFT may not use (12 atoms): 14 s on 4 vCPUs (AMD EPYC).", "r²SCAN single point, 9 runs (12 atoms): from 11 s (300 k-points, light settings) to 37 s (720 k-points) on 4 vCPUs (Intel Xeon), summing to 3.2 min.", "r²SCAN single point, 3 runs (24 atoms, spin-polarised, light settings): from 13 s to 25 s (both of those: 150 k-points) on 16 vCPUs (AMD EPYC), summing to 52 s.", "r²SCAN relaxation (12 atoms, 324 k-points, 6 steps): 5 s on 16 vCPUs (AMD EPYC).", "r²SCAN single point with band energies (12 atoms, 400 k-points, bands at 128 k-points): 16 s on 16 vCPUs (Intel Xeon).", "Together these used 33 vCPU-minutes."]}}